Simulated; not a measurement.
{"formula": "AcAlI", "space_group": "P-3m1", "property": "magnetic ground state among collinear orders", "method": {"name": "r²SCAN+rVV10", "program": "dft", "known_error": "On oxides and halides that come out as metals without a U in our tests, it told rightly whether a magnet has a net moment or is an antiferromagnet in 25 of 44, and gave moments to 32 of 38 that have no magnetic order."}, "notes": ["The moments are spins alone, and a site's is that within a sphere whose radius is about 0.4 of its atom's shortest bond.", "The values with spin–orbit coupling rest on a further run, with no atom moved and the spins started along c. All the others leave it out.", "Without a U, r²SCAN+rVV10 can turn an insulating oxide or halide with moments into a metal."], "caution": "Some of these results are doubtful; see the notes after them.", "structure": {"cell": {"a": 4.508, "c": 12.28}, "sites": [["Al", "2d", "1/3", "2/3", 0.0103], ["Ac", "2c", 0, 0, 0.1865], ["I", "2d", "1/3", "2/3", 0.6356]], "relaxed_in": "r²SCAN+rVV10", "starting_structure": "a calculated one, made by putting other elements into a structure from the Materials Project or the Crystallography Open Database and relaxing it with the learned potential PET-OMat"}, "values": {"magnetic_order": "ferromagnetic", "kind_of_order_is_decided_in_this_method": false, "net_moment_μB_per_formula_unit": 0.25, "magnetisation_T": 0.027, "site_moments_μB": {"Ac": 0.07}, "spin_polarisation_at_fermi_level_percent": -40, "with_spin_orbit": {"net_spin_moment_μB_per_formula_unit": 0.27}, "without_it_on_the_same_k_points": {"net_spin_moment_μB_per_formula_unit": 0.27}, "list_of_orders": [{"order": "parallel spins", "energy_meV_per_magnetic_atom": 0}, {"order": "no moments", "energy_meV_per_magnetic_atom": 4.1}]}, "ground_state": {"method": "r²SCAN+rVV10", "program": "dft", "energy_above_hull_meV_per_atom": 0}, "notes_on_the_results": {"notes": ["By their coarse meshes of k-points, the list's energies can be several meV off.", "The polarisation is averaged over about 0.1 eV, and is negative since it favours the minority spin.", "The magnetic order is undecided, since a rougher run with opposed spins, which are slight within the atomic spheres, ended near or below parallel spins and wasn't followed up. The values are for the lowest of the other states. DFT often gives a metal weak moments that the real one lacks, so this one's may not be real.", "No state is clearly lower than this one, of those found from seven collinear starts. The list's distances and energies, per Ac, are from rougher runs with fewer k-points, on the structure relaxed from parallel spins. With the two compared states relaxed and with the full k-points, the best other state lies 10.2 meV per Ac higher. Most of the moment lies outside the spheres of the atoms that count as magnetic, so these energies aren't couplings between those atoms' spins. One rougher run, whose opposed spins are slight within the atomic spheres, ended 0.3 meV per Ac below parallel spins, and isn't counted among the other states. So parallel spins may lead by less or not at all."]}}